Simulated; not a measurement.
{"subject": "Diffusion of one Bi adatom on bare θ-TaN(0001), ending in Ta", "series": ["Adatoms on bare θ-TaN(0001), ending in Ta, in which the adatom changes", "Bi adatoms on bare faces of compounds and semiconductors, in which the substrate changes"], "substrate": "The cell has Ta₄₈N₃₆ and one adatom, in 10.15 × 10.15 Å at 120°, and is 24.1 Å high. The slab was cut from the bulk crystal, with 7 atomic layers, and Ta outermost on both sides. The lowest 3 are held at the bulk's places. Its lattice constants are r²SCAN+rVV10's. θ-TaN has the structure of WC, and isn't the usual hexagonal phase, ε. Barrier films are mostly cubic or amorphous. The clean slab was relaxed in each semilocal method, also from one random shake, which found nothing lower by over 0.02 eV.", "method": {"rev-vdW-DF2": "Plane-wave PAW in the DFT code, with a cutoff of 510 eV (the middle of a smooth one), 3 × 3 k-points centred on Γ, Gaussian smearing of 0.15 eV extrapolated to zero, and a dipole correction. Sites and saddles were run without spin, unless a test of each found a lower magnetic state. Each site and saddle is converged to 0.03 eV/Å on DFT's own forces, and each saddle's DFT curvature along its path is negative or nearly zero, unless a doubt says otherwise. Forces had an SCF tolerance of 1e-6 eV an atom, which is looser than the default. Each energy had the default, and the program's search for lower electronic states. In a magnetic slab that search keeps the order of the slab's moments.", "r²SCAN+rVV10": "Converged in the same way in the same cell, with a cutoff of 510 eV. Its points began at rev-vdW-DF2's, and it had no search of its own for other sites or paths.", "RPBE": "Converged in the same way in the same cell, with a cutoff of 510 eV. Its points began at rev-vdW-DF2's, and it had no search of its own for other sites or paths.", "search": "The learned potential PET-MAD-S v1.6.0 and then PET-OMAD-S v1.0.0, corrected to this case's 16 rev-vdW-DF2 points, proposed the structures. From 6 unlike places it found 1 site and traced 1 path between sites. Exchange with the surface's atoms isn't covered. Every energy here is DFT's, but which sites a saddle joins, and the stability of each point in other directions, rest on that corrected potential.", "left_out": "The energies have no zero-point or thermal part, and no spin–orbit coupling. The cell is neutral, and the surface has no defects but those named."}, "known_errors": ["Against 87 measured barriers on flat faces, mostly of metals, r²SCAN+rVV10's median error is 26% (0.08 eV), more often too high than too low, which misses our mark of 20%. Between cases that share an adatom or a substrate and differ by over 0.1 eV, it has the right order in 169 of 186 pairs, with a mean error of 47% of the mean difference. The measurements have errors too, and those of different laboratories sometimes differ severalfold. Only 9 of them aren't on metals (Ge(001), Si(001), TiO2(110), graphene), and there the median error is 31% (0.09 eV), or 26% in PBEsol.", "Against 26 measured adsorption energies of metal atoms, nearly all on metals, r²SCAN+rVV10's median error is 26% (0.53 eV; always guessing the measured median gives 15%), and it binds too strongly in 21. That misses our mark of 10%.", "A harder search from other starts, begun on another potential, was made for 19 random cases of this sort (4 slower ones, on the less symmetric faces above all, had not ended, and may do worse). It changed 1 of 18 barriers by over 0.03 eV (+0.12 eV), and 3 more had a value in only one of the searches. Rearranged structures are only met by chance, and it met one over 0.1 eV below the usual search's lowest in 4 of those cases. In one its lowest site was 0.1 eV (3%) lower.", "Thicker or wider slabs of this sort weren't tried with an adatom."], "meanings": "An adsorption energy is from the clean slab and the free atom, and is negative where the atom binds. A barrier for hopping is the highest saddle on the lowest route that was found from the adatom's lowest site to a copy of it, less that site's energy. A structure counts as rearranged, and not as a site, if an atom of the slab has left its place, or if the adatom lies over 2 Å below where it would touch the slab from above (by covalent radii).", "doubts": ["Some of these results are doubtful; see the notes after them."], "energies_eV": {"barrier for hopping, in the easiest direction": {"rev-vdW-DF2": 0.453, "r²SCAN+rVV10": 0.405, "RPBE": 0.401}, "adsorption energy": {"rev-vdW-DF2": -4.762, "r²SCAN+rVV10": -4.677, "RPBE": -4.058}}, "agreement_between_methods": ["The barrier for hopping spans 0.052 eV among these 3 methods, or 12% of their mean size.", "The adsorption energy spans 0.704 eV among these 3 methods, or 16% of their mean size.", "They agree on the sign of each energy that more than one of them gives."], "rates_per_second": {"about": "At 25, 100, 250 and 400 °C, for crossing one copy of that saddle from the site that its barrier counts from, by transition-state theory with no tunnelling or recrossing. Every method takes rev-vdW-DF2's prefactors, which treat the adatom alone, on a held slab, as a quantum harmonic oscillator. The prefactors haven't been checked against measurements, and an error of 0.1 eV in a barrier changes a rate 49-fold at 25 °C and 5.6-fold at 400 °C.", "hopping, in the easiest direction": {"prefactor": "1.6e12, 1.6e12, 1.6e12, 1.6e12 (from vibrations of 1.4, 1.4 and 3.6 THz at the site, and 1.2 and 3.6 THz across the saddle)", "rev-vdW-DF2": "3.5e4, 1.2e6, 6.8e7, 6.4e8", "r²SCAN+rVV10": "2.2e5, 5.3e6, 2.0e8, 1.5e9", "RPBE": "2.6e5, 6.0e6, 2.2e8, 1.6e9", "fastest_over_slowest": "7.6, 5, 3.2, 2.5"}}, "routes_in_rev-vdW-DF2": {"barrier for hopping, in the easiest direction": "Routes of this height span the whole plane. On the corrected potential one of them has 1 move, of 2.9 Å, and advances by (0.0, -2.9) Å."}, "sites_and_saddles_in_rev-vdW-DF2": {"lowest site": {"nearest_neighbours_A": "3 Ta at 2.92", "height_over_the_clean_slab's_outermost_atom_A": 2.35, "most_displaced_atom_of_the_slab": "Ta, by 0.05 Å", "adatom's_Bader_charge_e": -0.37, "adatom's_Hirshfeld_moment_muB": 0.0, "change_in_the_work_function_eV": -0.22, "atoms_around_the_adatom_A": "Bi 0.00 0.00 0.00; Ta -0.87 1.51 -2.35; Ta 1.75 0.00 -2.35; Ta -0.87 -1.51 -2.35; N 0.00 0.00 -3.78; Ta -3.35 0.00 -2.34; Ta 1.68 2.91 -2.34; Ta 1.68 -2.91 -2.34"}, "saddle of the hop": {"energy_over_the_lowest_site_eV": 0.453, "nearest_neighbours_A": "1 Ta at 2.82, 2 Ta at 3.03", "height_over_the_clean_slab's_outermost_atom_A": 2.41, "most_displaced_atom_of_the_slab": "Ta, by 0.05 Å", "adatom's_Bader_charge_e": -0.3, "adatom's_Hirshfeld_moment_muB": 0.0, "change_in_the_work_function_eV": -0.32, "adatom's_rough_share_of_the_motion_along_the_path": 0.94, "atoms_around_the_adatom_A": "Bi 0.00 0.00 0.00; Ta -1.44 0.00 -2.42; Ta 1.16 -1.45 -2.40; Ta 1.16 1.45 -2.40; Ta -1.40 -2.93 -2.40; Ta -1.40 2.94 -2.40; N -0.55 -1.47 -3.87; N -0.55 1.47 -3.87"}}, "clean_surface": {"work_function_eV": {"rev-vdW-DF2": 5.22, "r²SCAN+rVV10": 5.22, "RPBE": 4.92}, "top_layer's_d_band_centre_from_the_Fermi_level_eV": {"rev-vdW-DF2": {"Ta": 1.27}}, "largest_Hirshfeld_moment_of_an_atom_muB": {"rev-vdW-DF2": 0.0, "r²SCAN+rVV10": 0.32, "RPBE": 0.0}}, "free_atom": {"moment_muB": {"rev-vdW-DF2": 3.0, "r²SCAN+rVV10": 3.0, "RPBE": 3.0}}, "notes_on_the_results": {"doubts": ["For the clean slab, the program warned in r²SCAN+rVV10 that a lower magnetic order may exist.", "For the clean slab, the program warned in r²SCAN+rVV10 that it couldn't confirm the electronic state as the lowest.", "The clean slab is magnetic in r²SCAN+rVV10 (up to 0.32 μB on an atom), but not in rev-vdW-DF2 and RPBE. That magnetism may be an error of the functional, which its values then carry."]}, "run_times": ["r²SCAN+rVV10 relaxation of a clean slab (84 atoms): 3,736 s on 16 vCPUs (AMD EPYC).", "rev-vdW-DF2 relaxation of a clean slab, 2 runs (84 atoms): 76 to 416 s each on 16 vCPUs (AMD EPYC).", "search for sites and paths on the learned potential PET-MAD-S v1.6.0 (85 atoms): 131 s on 8 vCPUs (AMD EPYC).", "rev-vdW-DF2 single points that steer the search in the DFT code, 2 runs (85 atoms): 240 to 534 s each on 16 vCPUs (AMD EPYC 9755).", "search for sites and paths on the learned potential PET-OMAD-S v1.0.0, corrected to the DFT points so far, 3 runs (85 atoms): 67 to 158 s each on 8 vCPUs (AMD EPYC).", "rev-vdW-DF2 points that settle a minimum, and its search for lower states, in the DFT code (85 atoms): 626 s on 16 vCPUs (AMD EPYC).", "rev-vdW-DF2 points that settle a saddle, and its search for lower states, in the DFT code (85 atoms): 3,097 s on 16 vCPUs (Intel Xeon).", "rev-vdW-DF2 single point of a clean slab, with the search for lower states, in the DFT code (84 atoms): 363 s on 16 vCPUs (AMD EPYC).", "rev-vdW-DF2 states of a free atom in the DFT code (1 atoms): 38 s on 8 vCPUs (AMD EPYC).", "rev-vdW-DF2 single points for the adatom's vibrations in the DFT code, 2 runs (85 atoms): 251 to 371 s each on 16 vCPUs (AMD EPYC).", "r²SCAN+rVV10 single point of a clean slab, with the search for lower states, in the DFT code (84 atoms): 2,567 s on 16 vCPUs (AMD EPYC).", "r²SCAN+rVV10 states of a free atom in the DFT code (1 atoms): 66 s on 8 vCPUs (AMD EPYC).", "r²SCAN+rVV10 points that settle a minimum, and its search for lower states, in the DFT code (85 atoms): 4,414 s on 16 vCPUs (Intel Xeon).", "r²SCAN+rVV10 points that settle a saddle, and its search for lower states, in the DFT code (85 atoms): 6,430 s on 16 vCPUs (Intel Xeon).", "RPBE relaxation of a clean slab, 2 runs (84 atoms): 134 to 441 s each on 16 vCPUs (AMD EPYC).", "RPBE single point of a clean slab, with the search for lower states, in the DFT code (84 atoms): 514 s on 16 vCPUs (AMD EPYC).", "RPBE states of a free atom in the DFT code (1 atoms): 24 s on 8 vCPUs (AMD EPYC).", "RPBE points that settle a minimum, and its search for lower states, in the DFT code (85 atoms): 799 s on 16 vCPUs (AMD EPYC).", "RPBE points that settle a saddle, and its search for lower states, in the DFT code (85 atoms): 2,075 s on 16 vCPUs (AMD EPYC 9755)."]}